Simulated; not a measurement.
{"formula": "ScNi2In", "space_group": "P6_3/mmc", "property": "Bader charges", "method": {"name": "r²SCAN, with Bader's analysis of the density", "program": "our DFT code", "known_error": "In our tests on over 100 crystals, our DFT code's and VASP's mean charges of an element differed by 0.01 e in the median, and by about 0.3 e at most, in perchlorates, where our DFT code's match a calculation with all the electrons."}, "notes": ["A Bader charge is not an oxidation state: in a salt it's usually smaller, and in an alloy it also counts how the atoms share the space.", "Our own script averages the atoms' charges, and gives any maximum of the density on a bond between two like atoms of a non-metal or metalloid to those atoms.", "Electrons between the atoms, as in an electride, count as an atom's unless the density has a maximum there."], "caution": "The crystal's structure or ground state is in some doubt; see the notes after the results.", "structure": {"cell": {"a": 4.306, "c": 7.882}, "sites": [["Sc", "2c", "1/3", "2/3", 0.25], ["Ni", "4f", "1/3", "2/3", 0.5911], ["In", "2a", 0, 0, 0]], "relaxed_in": "r²SCAN", "starting_structure": "a calculated one from the Open Quantum Materials Database"}, "values": {"mean_charges_e": {"Sc": 1.57, "Ni": -0.8, "In": 0.04}, "mean_basin_volumes_Å3": {"Sc": 11.0, "Ni": 16.4, "In": 19.6}}, "ground_state": {"method": "r²SCAN", "program": "our DFT code", "energy_above_hull_meV_per_atom": 58, "magnetic_order": "none"}, "notes_on_the_results": {"notes": ["The remaining notes are on the crystal's structure and ground state.", "Another structure of this formula, one from the Materials Project in space group Fm-3m, lies 51 meV per atom below the crystal."]}, "run_times": {"this_property": ["Our DFT code, r²SCAN single point with Bader charges (8 atoms, 1,008 k-points): 31 s on 4 vCPUs (Intel Xeon)."]}}